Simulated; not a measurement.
{"formula": "KZnCrF6", "space_group": "P-31c", "property": "magnetic ordering temperature, exchange couplings and magnons", "method": {"name": "r²SCAN+U (U = 1 eV on Cr) fit to collinear orders' energies, with a classical Monte Carlo", "program": "The DFT code and UppASD 6.0.2", "known_error": "On oxides and fluorides with a U it was mostly too low, and came within a quarter of the measured ordering temperature for 7 of 9 in our first test but only 1 of 11 in a second, where it gave 0.1 to 2 times the measured one, and it was far too high for a ferromagnetic iodide."}, "notes": ["These values belong to the calculated collinear order, which may well not be the real one, and another order would have others.", "The couplings are from the energies of collinear orders, with the relaxed crystal held. 10 runs were made, in cells of up to 36 atoms. The k-meshes have 15 to 48 points.", "The model leaves out anisotropy, which can hold a collinear order against a small gain.", "The Curie–Weiss temperature is much rougher than an ordering temperature, and can have the wrong sign where couplings compete.", "A coupling's neighbours are the number of such pairs that an atom of its first site has, on average.", "With the same couplings, quantum spins S would have mean-field and Curie–Weiss temperatures (S + 1)/S times as large as these classical ones.", "With a U the couplings and magnons may still be too strong. Classical spins order too low, which can hide that in the temperature.", "The remaining notes are on the crystal's structure and ground state.", "In our tests on five chlorides and bromides, the gap in r²SCAN with a U was up to 1.5 eV too narrow. We have tested no fluoride, whose gap may be several eV too narrow.", "r²SCAN+U can choose the wrong magnetic order, or give one to a crystal that really has none."], "caution": "Some of these results are doubtful; see the notes after them.", "values": {"curie_temperature_K": null, "mean_field_temperature_K": null, "curie_weiss_temperature_K": -0.67, "model_keeps_the_order": false, "magnon_bandwidth_meV": null, "mean_spins_with_what_they_induce_μB": {"Cr": 3.0}, "chief_couplings": [{"pair": "Cr–Cr", "distance_Å": 5.27, "neighbours": 6, "J_meV": -0.03}, {"pair": "Cr–Cr", "distance_Å": 6.46, "neighbours": 6, "J_meV": 0.0}, {"pair": "Cr–Cr", "distance_Å": 8.34, "neighbours": 6, "J_meV": 0.0}]}, "structure": {"cell": {"a": 5.266, "c": 11.407}, "sites": [["K", "2b", 0, 0, 0], ["Zn", "2c", "1/3", "2/3", 0.25], ["Cr", "2d", "2/3", "1/3", 0.25], ["F", "12i", 0.0168, 0.3802, 0.6563]], "relaxed_in": "r²SCAN+U (U = 1 eV on Cr)", "starting_structure": "a calculated one from the Alexandria database"}, "ground_state": {"method": "r²SCAN+U", "program": "dft", "energy_above_hull_meV_per_atom": 3, "magnetic_order": "ferromagnetic", "kind_of_order_is_decided_in_this_method": false}, "notes_on_the_results": {"notes": ["They are fitted to E = −Σ J e·e over pairs of unit vectors, so a positive J favours parallel spins. There are 3 couplings, out to 8.3 Å, which take in those of longer bonds. The fit misses the energies by 0.00 meV per spin, where those energies span 0.13 meV per spin. One of the orders lies 0.12 meV per spin below the calculated order.", "All of one atom's couplings add up to: Cr −0.17 meV.", "Cooled in UppASD, the model ends in a spiral or canted state, 0.13 meV per spin below this order. In that state the Cr–Cr pairs at 5.27 Å that are parallel in this order have a mean cosine of −0.50, and the Cr–Cr pairs at 6.46 Å that are parallel in this order have a mean cosine of 0.00.", "In a classical Monte Carlo (UppASD) the cooled state orders at 0.07 K, against 0.36 K in mean field. Since that state isn't the collinear order that was calculated, neither of its temperatures is given as a value. In two directions or three the order has next to no stiffness against a slow twist, since its couplings are weak there, or cancel. The Monte Carlo's figure then rests on what little holds the order together, and on the shape of the sample that was simulated, so it isn't given as a value. Whether and where the real crystal orders would also depend on quantum fluctuations and on the anisotropy, which is left out.", "The remaining notes are on the crystal's structure and ground state.", "The magnetic order is undecided, since the lowest states are too close to rank with confidence."]}, "run_times": {"this_property": ["r²SCAN+U single point, 2 runs (18 atoms, 48 k-points, spin-polarised): 19 to 27 s each on 4 vCPUs (Intel Xeon).", "r²SCAN+U single point, 8 runs (36 atoms, spin-polarised): from 6 s (25 k-points) to 28 s (20 k-points) on 16 vCPUs, summing to 2.0 min.", "UppASD, classical Heisenberg Monte Carlo temperature scan with the model's ground state (2 spins and 18 couplings per cell, supercells of some thousands of spins): 59 s on 16 vCPUs (AMD EPYC).", "Together these used 51 vCPU-minutes."]}}